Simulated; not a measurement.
{"material": "amorphous SiO₂/largely crystalline HfO₂ with an oxide layer of 50% Ba and 50% Te", "family": "dipole layers between amorphous silica and largely crystalline hafnia", "design": {"dopant": "Te", "codopant": "Ba", "share": 50}, "added_cations_1e14_per_cm2": {"Ba": 3.63, "Te": 3.63}, "method": "Learned potentials made this structure. NEP89 quenched the two films, and PET-MAD relaxed them, and then, with every mass set to 25 u, melted the middle of the stack at 5000 K, held it at 3200 K for 4.5 ps, cooled it to 1400 K in 9 ps and then to 100 K, and relaxed it. r²SCAN at 500 eV (PAW, Γ point, dipole correction) then relaxed it for up to 12 steps, towards 0.12 eV/Å. Atoms tagged 0 stayed where the potentials put them, and those tagged 2 moved as one body. The undoped stacks' and crystalline oxides' values were calculated beforehand in the DFT code, with the same PAW files. A threshold shift is the vacuum step of a blank, which is the same stack with a layer of HfO₂, less this stack's.", "check_against_measurements": "This method missed its check: for six elements, differences between mean shifts were 0.32 V off, where 0.25 was allowed and predicting no change gives 0.44. That supports a large change's direction, and not its size. The other quantities are unchecked. No measured shift was compared for Ba. No measured shift was compared for Te.", "limits": "There is no silicon channel, gate metal or fixed charge, and the layer was put at the interface by hand. The potentials have no explicit long-range electrostatics. PET-MAD's energies favour large dipoles more than r²SCAN's do, so it probably exaggerates differences between layers. The slab's free faces can set its gap. The melt's height is fixed by an assumed volume for each oxide, which the added thickness mostly repeats.", "note": "This is one small glass. Its step scatters from glass to glass by 0.6 to 1.2 V, depending on the layer, so only the mean of many is a prediction. A state's shares are as the DFT code divides it among the atoms, and another division would give other shares.", "zero_of_the_shifts": "The blank only adds HfO₂ to HfO₂, which should shift nothing, yet its vacuum step lies 0.26 ± 0.05 V from that of the stack with no layer, for an unknown cause. So the zero of these shifts is unsure by about that much, and those from the blank were mostly more negative than the measured ones.", "threshold_shift_of_all_cells_V": {"mean": -1.042, "standard_error": 0.08, "cells": 127, "mean_from_the_stack_with_no_layer": -0.766}, "r2SCAN": {"vacuum_step_hafnia_less_silica_eV": -1.322, "slab_gap_eV": 3.285, "highest_filled_state_shares": {"O": 0.77, "Si": 0.04, "Hf": 0.0, "Ba": 0.0, "Te": 0.19}, "lowest_empty_state_shares": {"O": 0.48, "Si": 0.02, "Hf": 0.02, "Ba": 0.01, "Te": 0.48}, "threshold_shift_V": -0.358, "largest_force_left_eV_per_angstrom": 0.052, "dopants": {"Ba": {"effective_coordination_number": 5.25, "oxygen_bond_angstrom": 2.722, "share_of_its_oxygens_on_Si": 0.8, "share_of_its_oxygens_on_Hf": 0.3}, "Te": {"effective_coordination_number": 4.0, "oxygen_bond_angstrom": 1.994, "share_of_its_oxygens_on_Si": 0.47, "share_of_its_oxygens_on_Hf": 0.59}}, "Si_O_Si_bridges": 38, "oxygens_on_one_Si": 21, "O_O_bonds": 0}, "structure_from_the_learned_potentials": {"cell_angstrom": [10.5, 10.5, 30.0], "elements": "O O Si O O Si O Si Si O O O Si O O O O O O O O O O Si O O O O O Si Si O Si Si O O O O Si O O O O Si Si O Si Si Si O O Si Si O Si O O O Si O O O Si O Si O O Si O O O Si O O Hf O O O Hf O Hf O O O O O O Hf O O Hf O O O O O Hf O Hf O Hf O Hf O Hf Hf O Hf Hf Hf O Hf O O Hf O O Hf O Hf O Hf O O O O O O O O Hf Hf O Hf O O O O Hf O Hf O O O O O Ba Te Ba O Ba O O O Te O Te Ba O O Te O O O", "tags": "10111001000001111011110001100110010111100010001010000010110100100001101012122121121112211211112112221122221222212121212211221221111211122221121211111111111111111111", "positions_angstrom": [[8.251, 0.215, 13.418], [4.267, 9.809, 8.8], [1.196, 0.775, 11.376], [0.797, 2.802, 19.142], [0.322, 1.646, 10.326], [1.011, 0.326, 6.753], [6.202, 9.382, 6.88], [9.226, 2.941, 15.75], [4.406, 6.244, 7.221], [1.91, 1.123, 5.651], [3.037, 5.492, 7.612], [6.726, 3.792, 5.192], [10.164, 8.204, 6.64], [1.081, 6.393, 10.037], [2.885, 9.035, 17.947], [0.693, 9.599, 19.02], [10.134, 4.17, 10.633], [7.624, 4.59, 7.61], [2.052, 10.106, 10.564], [6.254, 0.281, 15.066], [2.13, 4.723, 11.782], [3.643, 1.456, 9.797], [8.337, 10.475, 7.87], [10.288, 6.881, 9.181], [7.386, 8.302, 8.919], [1.82, 3.946, 9.317], [8.442, 9.362, 11.221], [5.408, 3.419, 7.474], [9.9, 5.67, 8.176], [5.271, 6.979, 15.528], [7.906, 0.321, 15.024], [10.489, 1.35, 7.458], [3.357, 1.663, 6.178], [1.156, 4.82, 10.529], [8.288, 2.269, 6.538], [9.792, 8.491, 13.446], [6.129, 8.264, 15.024], [9.706, 3.607, 17.226], [7.83, 7.99, 10.476], [9.252, 4.658, 5.688], [2.946, 2.609, 7.459], [0.332, 9.541, 6.027], [6.676, 7.273, 11.288], [2.288, 4.052, 7.787], [7.985, 3.82, 6.22], [8.599, 2.178, 9.174], [9.518, 2.618, 10.497], [4.647, 9.438, 7.259], [2.909, 0.112, 9.255], [0.233, 6.815, 6.005], [1.908, 10.267, 7.977], [6.268, 4.406, 8.463], [8.918, 1.454, 7.776], [4.84, 5.424, 5.856], [9.296, 9.732, 12.612], [10.433, 8.205, 8.254], [2.224, 1.792, 12.13], [6.396, 3.944, 9.977], [7.622, 9.087, 7.533], [9.129, 7.008, 10.312], [4.16, 0.255, 6.406], [5.475, 5.844, 8.43], [1.545, 10.141, 17.653], [4.175, 7.852, 7.012], [10.364, 5.351, 6.643], [8.543, 8.26, 6.48], [1.026, 4.237, 6.786], [5.311, 9.581, 14.409], [8.727, 9.731, 15.808], [4.233, 2.712, 5.262], [8.527, 2.474, 11.716], [5.255, 3.833, 5.877], [8.128, 0.619, 20.942], [6.669, 0.731, 24.748], [6.992, 2.322, 20.694], [6.672, 4.23, 24.758], [1.418, 0.729, 24.748], [3.984, 6.931, 14.549], [2.713, 9.471, 24.379], [2.834, 0.706, 20.462], [7.012, 5.972, 20.698], [9.439, 2.478, 22.989], [6.245, 5.68, 15.581], [1.129, 9.471, 16.235], [3.881, 9.669, 15.191], [9.111, 7.73, 24.8], [6.717, 5.977, 22.796], [2.8, 8.133, 15.969], [5.47, 4.34, 21.076], [6.714, 9.48, 22.791], [1.739, 6.006, 20.624], [8.601, 2.377, 19.261], [5.549, 7.65, 21.076], [2.473, 1.027, 17.506], [6.718, 2.487, 22.794], [0.345, 4.238, 21.179], [9.571, 4.192, 19.543], [1.466, 5.975, 22.796], [2.716, 2.474, 24.382], [6.67, 7.732, 24.749], [6.903, 9.456, 20.645], [8.061, 4.174, 20.959], [7.965, 9.477, 24.374], [4.186, 9.473, 22.989], [0.052, 0.728, 23.274], [7.966, 2.476, 24.378], [0.083, 0.945, 17.564], [7.966, 5.977, 24.381], [2.715, 5.972, 24.384], [0.051, 7.727, 23.275], [3.859, 7.724, 24.806], [1.809, 9.514, 20.765], [3.864, 4.223, 24.808], [5.801, 2.677, 19.107], [5.3, 7.725, 23.278], [0.383, 7.768, 21.043], [4.188, 5.975, 22.995], [10.047, 8.2, 15.443], [1.418, 7.724, 24.751], [0.055, 4.228, 23.279], [2.918, 4.043, 20.719], [9.56, 0.616, 19.47], [9.11, 0.725, 24.8], [9.437, 9.479, 22.983], [2.941, 7.919, 20.596], [3.858, 0.719, 24.802], [1.468, 2.484, 22.795], [5.699, 9.234, 19.027], [8.1, 7.69, 20.822], [5.68, 0.7, 21.188], [4.428, 7.674, 19.161], [5.305, 4.227, 23.282], [5.707, 5.915, 19.078], [1.826, 2.367, 20.799], [1.263, 7.14, 15.346], [4.191, 2.477, 22.995], [1.464, 9.475, 22.792], [9.114, 4.226, 24.802], [5.3, 0.725, 23.276], [8.537, 9.454, 19.122], [9.522, 7.573, 19.278], [1.421, 4.227, 24.757], [8.404, 5.845, 19.142], [9.438, 5.977, 22.992], [8.121, 1.777, 15.736], [0.4, 5.905, 19.197], [7.665, 4.879, 12.133], [4.477, 4.305, 19.362], [5.069, 0.643, 17.545], [5.201, 9.587, 12.823], [6.478, 0.972, 11.196], [8.651, 6.75, 14.82], [4.522, 7.295, 16.972], [3.196, 5.947, 19.183], [8.123, 5.713, 16.233], [0.188, 2.411, 15.284], [1.091, 2.549, 17.123], [4.147, 7.488, 11.889], [9.428, 7.418, 17.255], [0.153, 0.078, 12.344], [3.521, 2.959, 11.23], [8.516, 4.193, 14.985], [0.317, 0.746, 21.112], [4.872, 2.568, 12.416]]}, "structure_after_r2SCAN": {"cell_angstrom": [10.5, 10.5, 30.0], "elements": "O O Si O O Si O Si Si O O O Si O O O O O O O O O O Si O O O O O Si Si O Si Si O O O O Si O O O O Si Si O Si Si Si O O Si Si O Si O O O Si O O O Si O Si O O Si O O O Si O O Hf O O O Hf O Hf O O O O O O Hf O O Hf O O O O O Hf O Hf O Hf O Hf O Hf Hf O Hf Hf Hf O Hf O O Hf O O Hf O Hf O Hf O O O O O O O O Hf Hf O Hf O O O O Hf O Hf O O O O O Ba Te Ba O Ba O O O Te O Te Ba O O Te O O O", "tags": "10111001000001111011110001100110010111100010001010000010110100100001101012122121121112211211112112221122221222212121212211221221111211122221121211111111111111111111", "positions_angstrom": [[8.113, -0.024, 13.37], [4.267, 9.809, 8.8], [1.117, 0.611, 11.412], [0.453, 2.196, 18.739], [0.279, 1.541, 10.382], [1.011, 0.326, 6.753], [6.202, 9.382, 6.88], [8.808, 2.395, 15.532], [4.406, 6.244, 7.221], [1.91, 1.123, 5.651], [3.037, 5.492, 7.612], [6.726, 3.792, 5.192], [10.164, 8.204, 6.64], [1.071, 6.356, 10.04], [2.48, 8.408, 17.545], [0.277, 8.904, 18.616], [10.095, 4.092, 10.609], [7.624, 4.59, 7.61], [2.001, 10.007, 10.542], [5.935, -0.267, 14.815], [2.019, 4.646, 11.819], [3.566, 1.417, 9.844], [8.337, 10.475, 7.87], [10.288, 6.881, 9.181], [7.386, 8.302, 8.919], [1.822, 3.938, 9.316], [8.34, 9.323, 11.123], [5.408, 3.419, 7.474], [9.9, 5.67, 8.176], [4.872, 6.445, 15.07], [7.576, -0.176, 14.913], [10.489, 1.35, 7.458], [3.357, 1.663, 6.178], [1.102, 4.766, 10.531], [8.288, 2.269, 6.538], [9.523, 8.162, 13.222], [5.742, 7.716, 14.541], [9.35, 3.067, 16.954], [7.789, 7.913, 10.443], [9.252, 4.658, 5.688], [2.946, 2.609, 7.459], [0.332, 9.541, 6.027], [6.647, 7.138, 11.202], [2.288, 4.052, 7.787], [7.985, 3.82, 6.22], [8.599, 2.178, 9.174], [9.49, 2.537, 10.524], [4.647, 9.438, 7.259], [2.882, 0.066, 9.278], [0.233, 6.815, 6.005], [1.908, 10.267, 7.977], [6.268, 4.406, 8.463], [8.918, 1.454, 7.776], [4.84, 5.424, 5.856], [9.175, 9.542, 12.536], [10.433, 8.205, 8.254], [2.127, 1.611, 12.217], [6.361, 3.912, 9.963], [7.622, 9.087, 7.533], [9.127, 6.984, 10.3], [4.16, 0.255, 6.406], [5.475, 5.844, 8.43], [1.136, 9.532, 17.282], [4.175, 7.852, 7.012], [10.364, 5.351, 6.643], [8.543, 8.26, 6.48], [1.026, 4.237, 6.786], [4.975, 9.116, 14.058], [8.328, 9.146, 15.638], [4.233, 2.712, 5.262], [8.499, 2.354, 11.733], [5.255, 3.833, 5.877], [7.707, -0.092, 20.557], [6.219, 0.023, 24.351], [6.587, 1.62, 20.309], [6.222, 3.522, 24.361], [0.968, 0.02, 24.352], [3.57, 6.432, 14.113], [2.263, 8.763, 23.982], [2.4, 0.021, 20.073], [6.57, 5.261, 20.304], [8.989, 1.77, 22.592], [5.862, 5.16, 15.061], [0.758, 8.921, 15.822], [3.542, 9.146, 14.838], [8.66, 7.022, 24.404], [6.267, 5.269, 22.399], [2.414, 7.561, 15.556], [5.031, 3.66, 20.678], [6.264, 8.772, 22.394], [1.331, 5.309, 20.234], [8.21, 1.67, 18.892], [5.1, 6.937, 20.668], [2.085, 0.412, 17.137], [6.268, 1.779, 22.397], [-0.077, 3.522, 20.791], [9.157, 3.501, 19.152], [1.016, 5.266, 22.399], [2.266, 1.766, 23.985], [6.22, 7.024, 24.353], [6.467, 8.752, 20.255], [7.626, 3.471, 20.574], [7.515, 8.769, 23.978], [3.736, 8.765, 22.592], [-0.398, 0.02, 22.878], [7.516, 1.768, 23.982], [-0.265, 0.304, 17.244], [7.516, 5.269, 23.984], [2.264, 5.264, 23.987], [-0.399, 7.019, 22.878], [3.409, 7.016, 24.409], [1.377, 8.833, 20.374], [3.414, 3.515, 24.411], [5.408, 2.017, 18.729], [4.85, 7.017, 22.882], [-0.051, 7.082, 20.661], [3.738, 5.267, 22.599], [9.672, 7.631, 15.165], [0.967, 7.016, 24.354], [-0.395, 3.52, 22.882], [2.519, 3.364, 20.364], [9.126, -0.109, 19.08], [8.66, 0.017, 24.403], [8.987, 8.77, 22.586], [2.499, 7.242, 20.176], [3.408, 0.011, 24.405], [1.018, 1.776, 22.398], [5.292, 8.527, 18.626], [7.66, 6.983, 20.478], [5.25, -0.002, 20.777], [4.007, 6.988, 18.757], [4.855, 3.519, 22.886], [5.279, 5.199, 18.659], [1.414, 1.693, 20.415], [0.848, 6.524, 15.08], [3.74, 1.769, 22.598], [1.014, 8.767, 22.395], [8.664, 3.518, 24.405], [4.85, 0.017, 22.879], [8.102, 8.731, 18.76], [9.088, 6.87, 18.955], [0.971, 3.519, 24.36], [7.983, 5.156, 18.781], [8.988, 5.269, 22.595], [7.697, 1.241, 15.72], [-0.012, 5.226, 18.829], [7.699, 4.838, 12.1], [4.056, 3.605, 18.957], [4.624, 0.003, 17.204], [4.906, 9.291, 12.484], [6.407, 0.903, 11.173], [8.311, 6.172, 14.47], [4.15, 6.705, 16.539], [2.792, 5.253, 18.804], [7.669, 5.189, 15.894], [-0.292, 1.786, 14.994], [0.736, 1.92, 16.762], [4.046, 7.122, 11.476], [8.981, 6.736, 16.907], [0.077, -0.171, 12.33], [3.396, 2.817, 11.347], [8.105, 3.627, 14.737], [-0.111, 0.056, 20.707], [4.763, 2.393, 12.479]]}, "run_times": ["melt and quench of 2 cells with the learned potential PET-MAD, 64 runs (164 atoms): 2,436 to 5,922 s each on 4 vCPUs (AMD EPYC, Intel Xeon).", "r²SCAN relaxation, 127 runs (164 atoms): 134 to 1,048 s each on 16 vCPUs (AMD EPYC, Intel Xeon).", "HSE06 single point, 4 runs (164 atoms): 400 to 877 s each on 16 vCPUs (AMD EPYC, Intel Xeon)."]}